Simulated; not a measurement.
{"formula": "Ca2InIrO6", "space_group": "P2_1/c", "property": "band gap", "method": {"name": "HSE06, without phonons or spin–orbit coupling", "program": "dft", "known_error": "In our one test on a magnet of a 4d or 5d metal HSE06's gap was about 2 eV wider than the measured one, and in 44 magnetic insulators of 3d metals it missed by 0.7 eV on average."}, "notes": ["Whether the gap is direct is judged in the zone of the magnetic cell, which is twice as large as the crystal's primitive cell and folds its bands.", "Spin–orbit coupling, which is left out, may change this gap.", "An atomic sphere holds only a third to three quarters of a 4d or 5d ion's spin.", "The remaining notes are on the crystal's structure and ground state.", "The magnetic orders were compared without spin–orbit coupling, which is strong on Ir, and can change which is lowest.", "r²SCAN can choose the wrong magnetic order, or give one to a crystal that really has none."], "caution": "Some of these results are doubtful; see the notes after them.", "structure": {"cell": {"a": 5.457, "b": 5.712, "c": 9.507, "beta": 124.29}, "sites": [["Ca", "4e", 0.2641, 0.0592, 0.7499], ["In", "2a", 0, 0, 0], ["Ir", "2d", 0.5, 0, 0.5], ["O", "4e", 0.1519, 0.0471, 0.2603], ["O", "4e", 0.2625, 0.6846, 0.0497], ["O", "4e", 0.3773, 0.2098, 0.0622]], "relaxed_in": "r²SCAN", "starting_structure": "a calculated one from the Alexandria database"}, "values": {"band_gap_eV": 1.4, "gap_type": "indirect, but nearly direct", "least_direct_gap_eV": 1.42, "band_gap_with_spin_orbit_eV": null, "sizes_of_the_largest_moments_within_atomic_spheres_μB": {"Ir": 0.91, "O": 0.18}}, "ground_state": {"method": "r²SCAN", "program": "dft", "energy_above_hull_meV_per_atom": 36, "band_gap_eV": 0.21, "band_gap_with_spin_orbit_eV": 0.23, "magnetic_order": "antiferromagnetic"}, "notes_on_the_results": {"notes": ["HSE06 can hold up moments and open a false gap in a compound of a 4d or 5d metal that is really a metal, as many ruthenates and molybdates are.", "HSE06 with spin–orbit coupling isn't set up here for magnets. The change that the coupling makes in r²SCAN would leave a gap of 1.41 eV, but what it does to this partly filled shell there needn't hold in HSE06.", "The remaining notes are on the crystal's structure and ground state.", "The ground state's band edges weren't searched for again with spin–orbit coupling, so its gap with that may be too wide.", "By the formula's charges, its Ir has four 5d electrons, and in an octahedron spin–orbit coupling usually leaves such an ion with no moment (J = 0). So the real crystal may well have no moments on Ir, and no order of them. In our tests K₂OsBr₆ and Ba₂YIrO₆ kept their moments even with the coupling, though both are really non-magnetic (Warzanowski et al., doi:10.1103/PhysRevB.108.125120, 2023; and Hammerath et al., arXiv:1707.06027, 2017)."]}, "run_times": {"this_property": ["HSE06 single point with band energies, 2 runs (40 atoms, 16 k-points, spin-polarised): 95 s (bands at 2 k-points) and 2.3 min (bands at 7 k-points) on 32 vCPUs (AMD EPYC)."]}}